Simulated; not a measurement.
{"formula": "Ba2Pd(PO4)2", "space_group": "C2/m", "property": "lattice thermal conductivity", "of": {"temperature_K": 300}, "method": {"name": "the phonons' Boltzmann equation with three-phonon, four-phonon and isotope scattering, and wave-like tunnelling between branches, on forces from r²SCAN", "program": "The DFT code, phono3py 4.13 and FourPhonon 1.3, with our own scripts for the force constants", "known_error": "In our test of r²SCAN near 300 K on 44 crystals that are bonded in three dimensions, it lay typically 13% above single crystals' measured values and 50% above polycrystals', and one in ten was off by a factor of 2."}, "notes": ["The crystal is taken as perfectly ordered, and any mixing of its elements on one kind of site, as in a solid solution, would usually lower the conductivity, and greatly if their masses differ widely.", "The conductivity is a mean over directions, for the perfect lattice as it is at 0 K, whether or not that survives to this temperature.", "The force constants were fitted to the forces in 108 randomly displaced supercells, with Born charges found by perturbation theory with r²SCAN.", "The strongest bonds set the cubic forces' share, which says little of a loosely held atom.", "The carriers' medians are weighted by the heat that each mode carries, and that of the free path needn't be the product of the other two. These medians follow whichever modes still carry the heat, so more scattering can raise them.", "Branches are counted from the lowest at each wavevector.", "The phonons' mesh has 630 wavevectors, and a listed mode's share of the heat is that of all its equivalent wavevectors together. The modes nearest Γ also stand for the longer waves that the mesh misses, so their shares, and those of the lowest frequencies, depend on the mesh.", "Tunnelling between branches is in the conductivity, and is left out of the shares of the heat and of the medians.", "An element's sites are numbered in the order in which the structure lists them.", "Wavevectors q are in the reciprocal axes of the conventional cell.", "The remaining notes are on the crystal's structure and ground state.", "In our tests on compounds of Rh, Ir, Pd, Pt or Au with oxygen or a halogen, the gap in r²SCAN was typically 30 to 50% narrower than HSE06's, which may itself be too wide."], "structure": {"cell": {"a": 12.248, "b": 5.196, "c": 6.909, "beta": 104.83}, "sites": [["Ba", "4i", 0.3283, 0, 0.2867], ["Pd", "2a", 0, 0, 0], ["P", "4i", 0.3644, 0, 0.7949], ["O", "4i", 0.2446, 0, 0.6554], ["O", "4i", 0.453, 0, 0.6777], ["O", "8j", 0.1274, 0.2598, 0.0648]], "relaxed_in": "r²SCAN", "starting_structure": "a calculated one, made by putting other elements into a structure from the Materials Project or the Crystallography Open Database and relaxing it with the learned potential PET-OMat"}, "values": {"conductivity_W_per_m_K": 3.7, "conductivity_by_axis_W_per_m_K": {"a": 3.4, "b": 4.7, "c": 3.0}, "principal_conductivities_W_per_m_K": [3.0, 3.6, 4.7], "isotopically_pure_conductivity_W_per_m_K": 3.8, "conductivity_in_100_nm_grains_W_per_m_K": 2.6, "conductivity_by_axis_within_one_100_nm_grain_W_per_m_K": {"a": 2.1, "b": 3.4, "c": 2.1}, "frequency_below_which_heat_is_carried_in_100_nm_grains_cm-1": {"50%": 56, "90%": 223}, "percent_of_heat_by_the_lowest_three_branches_in_100_nm_grains": 71, "lattice_thermal_diffusivity_mm2_per_s": 2.1, "isochoric_heat_capacity_MJ_per_m3_K": 1.78, "heat_carriers": {"median_free_path_nm": 35, "median_speed_km_per_s": 2.5, "median_lifetime_ps": 13, "percent_of_heat_capacity_that_carries_half_the_heat": 0.98}, "frequency_below_which_heat_is_carried_cm-1": {"50%": 47, "90%": 144}, "percent_of_heat_by_frequency_cm-1": {"0 to 50": 57, "50 to 100": 27, "100 to 150": 6, "150 to 200": 2, "200 to 250": 2, "250 to 300": 1, "over 300": 5}, "percent_of_heat_by_branch": {"1": 32, "2": 25, "3": 23, "4": 3, "5": 2, "6": 2, "7 to 39": 14}, "modes_that_carry_the_most_heat": [{"branch": 3, "at": "q = (0, 1/9, 0)", "equivalent_wavevectors": 2, "frequency_cm-1": 41, "speed_km_per_s": 5.3, "lifetime_ps": 32, "percent_of_heat": 3.2}, {"branch": 3, "at": "q = (0, 1/9, 1/7)", "equivalent_wavevectors": 4, "frequency_cm-1": 47, "speed_km_per_s": 4.7, "lifetime_ps": 22, "percent_of_heat": 2.7}, {"branch": 3, "at": "q = (1/5, 0, 0)", "equivalent_wavevectors": 2, "frequency_cm-1": 28, "speed_km_per_s": 4.9, "lifetime_ps": 44, "percent_of_heat": 2.6}, {"branch": 1, "at": "q = (1/5, 0, 0)", "equivalent_wavevectors": 2, "frequency_cm-1": 13, "speed_km_per_s": 2.4, "lifetime_ps": 180, "percent_of_heat": 2.5}, {"branch": 1, "at": "q = (0, 0, 1/7)", "equivalent_wavevectors": 2, "frequency_cm-1": 15, "speed_km_per_s": 2.3, "lifetime_ps": 130, "percent_of_heat": 2.3}, {"branch": 1, "at": "q = (1/5, 1/9, 0)", "equivalent_wavevectors": 4, "frequency_cm-1": 18, "speed_km_per_s": 2.1, "lifetime_ps": 80, "percent_of_heat": 2.0}, {"branch": 3, "at": "q = (1/5, 1/9, 0)", "equivalent_wavevectors": 4, "frequency_cm-1": 47, "speed_km_per_s": 4.9, "lifetime_ps": 15, "percent_of_heat": 2.0}, {"branch": 2, "at": "q = (1/5, 1/9, 0)", "equivalent_wavevectors": 4, "frequency_cm-1": 25, "speed_km_per_s": 2.8, "lifetime_ps": 46, "percent_of_heat": 1.9}], "heat_capacity_weighted_anharmonic_linewidth_percent_of_frequency": 2.1, "cubic_forces_at_classical_thermal_displacements_percent_of_harmonic": 14, "four_phonon_percent_of_heat_carrying_phonons_scattering": 11, "tunnelling_percent_of_conductivity": 4}, "ground_state": {"method": "r²SCAN", "program": "dft", "energy_above_hull_meV_per_atom": 6, "magnetic_order": "none"}, "notes_on_the_results": {"notes": ["The direction of the lowest principal value lies 17° from c.", "The conductivity would be 13% higher without four-phonon scattering, and 1% lower in the relaxation-time approximation.", "Our own correction for the longest sound waves, which phono3py's mesh samples poorly, gives 13% of the conductivity.", "The grains' walls are taken to scatter every phonon. The conductivity in grains includes 0.16 W/(m K) of tunnelling, which was calculated again with the walls' scattering added to the modes' widths. The values by axis within one grain include tunnelling.", "Tunnelling isn't calculated again for the mean values without four-phonon scattering and with one isotope of each element, but is held at 0.15 W/(m K).", "By the fitted force constants, the lowest optical mode at Γ is 75 cm⁻¹, moving the atoms mostly along b, with 81% of its kinetic energy on Ba and 14% on O; and the lowest mode of the waves that double the cell, at q = (1, 0, 1/2), is 38 cm⁻¹, moving the atoms mostly along b, with 43% of its kinetic energy on Ba, 25% on O (11% on O3), 18% on Pd and 13% on P. Under 40 cm⁻¹ the fit can be off by tens of cm⁻¹, and can hide a weak instability. A mode can be low because its atoms are heavy, so these shares needn't show which atom is held most loosely.", "A separate calculation of its harmonic spectrum, by frozen waves, found no imaginary mode at its own wavevectors."]}, "run_times": {"this_property": ["Drawing of randomly displaced supercells: 1 s on 4 vCPUs (AMD EPYC).", "r²SCAN single point, 98 runs: from 6 s (39 atoms, 16 k-points) to 22 s (65 atoms, 18 k-points) on 16 vCPUs (AMD EPYC), summing to 18 min.", "r²SCAN single point, 14 runs: from 20 s to 25 s (both of those: 39 atoms, 2×2×2 k-mesh) on 4 vCPUs (AMD EPYC), summing to 5.4 min.", "r²SCAN DFPT permittivity and Born charges with their ground state (13 atoms, 72 k-points, further k-points of its own for the field's response): 56 s on 4 vCPUs (Intel Xeon 6975P-C).", "phono3py and FourPhonon, phonon Boltzmann transport with three-phonon scattering and randomly sampled four-phonon processes, after a fit of force constants to given forces (13 atoms, 630 three-phonon q-points): 13 min on 16 vCPUs (AMD EPYC).", "Together these used 8.6 vCPU-hours."]}}